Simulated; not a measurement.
{"formula": "LiPbGaF6", "space_group": "P312", "property": "relaxed structure and formation energy", "method": {"name": "r²SCAN", "program": "dft", "known_error": "On oxides and halides in our tests, it missed measured formation enthalpies by 0.07 eV per atom and volumes by 1% on average. Its competing phases and elements may have used any of our builds. Put on one zero, their energies agreed within 0.13 meV per atom in nine of ten, but about one magnetic run in fifty ended in another state."}, "notes": ["A learned potential took the relaxation's first steps, and DFT finished it. No distortion of lower symmetry was looked for, except any that an order of spins or orbitals brings, so the crystal may be unstable against one.", "The values with spin–orbit coupling rest on a further run, with no atom moved. All the others leave it out. In our tests on four compounds of Pb, formation energies lay 0.12 eV per atom below measured enthalpies on average without the coupling, and 0.03 below with it.", "The hull is built from a list of measured and predicted phases of these elements, in the same method. Most of those were relaxed by a learned potential and then loosely by DFT, which in a few left the potential's cell as it was.", "Without spin–orbit coupling, which lowers free atoms of Tl, Pb, Bi and Po, the cohesive energy is too high.", "The formation energy is relative to bcc Li, fcc Pb, α-Ga and F₂ molecules.", "Without spin–orbit coupling, the gap in r²SCAN of a halide of Tl or Pb is typically about 10% too narrow.", "With spin–orbit coupling a gap in r²SCAN is usually too narrow, so it needn't be nearer the real one than the gap without."], "structure": {"cell": {"a": 5.169, "c": 5.252}, "sites": [["Li", "1a", 0, 0, 0], ["Pb", "1d", "1/3", "2/3", 0.5], ["Ga", "1e", "2/3", "1/3", 0], ["F", "6l", 0.3507, 0.0481, 0.7949]], "relaxed_in": "r²SCAN", "before_relaxation": {"source": "a calculated one from the Alexandria database", "space_group": "P312", "cell": {"a": 5.28, "c": 5.278}, "sites": [["Li", "1a", 0, 0, 0], ["Pb", "1d", "1/3", "2/3", 0.5], ["Ga", "1e", "2/3", "1/3", 0], ["F", "6l", 0.3522, 0.0473, 0.7933]]}}, "values": {"formation_energy_eV_per_atom": -2.882, "energy_above_hull_meV_per_atom": 0, "cohesive_energy_eV_per_atom": 4.27, "band_gap_eV": 5.52, "gap_is_direct": false, "least_direct_gap_eV": 5.73, "density_g_per_cm3": 5.44, "volume_Å3_per_atom": 13.5, "magnetic_order": "none", "formation_energy_with_spin_orbit_eV_per_atom": -2.838, "band_gap_with_spin_orbit_eV": 4.87, "least_direct_gap_with_spin_orbit_eV": 4.87, "dimensions_of_bonding": 3, "is_polar": false, "nearest_neighbours_Å": {"Ga–F": 1.9, "Li–F": 2.01, "Pb–F": 2.47}, "neighbours": {"Li": "6 F at 2.01 Å [LiF₆ octahedron, angles 78 to 95°]", "Pb": "6 F at 2.47 Å [PbF₆ octahedron, angles 85 to 98°]", "Ga": "6 F at 1.90 Å [GaF₆ octahedron, angles 83 to 95°]", "F": "1 Ga at 1.90 Å, 1 Li at 2.01 Å and 1 Pb at 2.47 Å"}, "shortest_distances_of_other_pairs_Å": {"Li–Ga": 2.98, "Li–Pb": 3.98, "Pb–Ga": 3.98}, "lowest_mixture_of_other_formulas": [{"formula": "Pb5Ga3F19", "space_group": "I4cm", "share_of_atoms": 0.5, "formation_energy_eV_per_atom": -2.746, "structure_is_from": "the Materials Project"}, {"formula": "Li3GaF6", "space_group": "C2/c", "share_of_atoms": 0.37, "formation_energy_eV_per_atom": -3.096, "structure_is_from": "the Materials Project"}, {"formula": "PbGaF5", "space_group": "P2_12_12_1", "share_of_atoms": 0.13, "formation_energy_eV_per_atom": -2.783, "structure_is_by_analogy": true}], "energy_above_that_mixture_meV_per_atom": -1}, "notes_on_the_results": {"notes": ["Through its 6 F, Li shares edges with 3 Ga, and corners with 6 Pb. Through its 6 F, Pb shares corners with 6 Li and 6 Ga. Through its 6 F, Ga shares edges with 3 Li, and corners with 6 Pb.", "Another structure of this formula, one from our own calculations in space group P-31c, is level with the crystal, and has nearly the same volume.", "No moments survive from a start with parallel spins.", "The band gap is indirect, from a point near k = (0.33, 0.33, 0.2) to A. The least direct gap lies at A. Here k is in the reciprocal axes of the conventional cell."]}, "run_times": {"relaxation_and_ground_state": ["The learned potential PET-MAD, first guess at the structure, which DFT may not use (9 atoms): 18 s on 4 vCPUs (Intel Xeon).", "r²SCAN single point, 3 runs (9 atoms): from 3 s (4×4×4 k-mesh) to 13 s (7×7×7 k-mesh) on 4 vCPUs, summing to 24 s.", "r²SCAN relaxation (9 atoms, 81 k-points, 7 steps): 11 s on 4 vCPUs (Intel Xeon).", "r²SCAN single point with band energies, 3 runs (9 atoms, 81 k-points): from 8 s (bands at 23 k-points) to 11 s (bands at 67 k-points) on 4 vCPUs (Intel Xeon), summing to 29 s.", "r²SCAN+SOC single point with band energies (9 atoms, 4×4×4 k-mesh, bands at 9 k-points): 11 s on 4 vCPUs (Intel Xeon).", "r²SCAN+SOC single point with band energies (9 atoms, 4×4×4 k-mesh, with a search for the band edges over many further k-points): 6 s on 16 vCPUs (Intel Xeon).", "Together these used 7.8 vCPU-minutes."]}}